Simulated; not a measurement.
{"material": "amorphous Ga₀.₆Al₀.₄O₁.₅ on monolayer MoTe₂", "family": "amorphous insulators on monolayer channels", "design": {"channel": "MoTe2", "host": "Ga", "guest": "Al", "share": 0.4, "nitrogen": 0}, "what": "one cell of amorphous Ga₀.₆Al₀.₄O₁.₅", "formula": "Al20Ga30O75", "method": "Quenched from the melt with the learned potential PET-MAD, which also gave the vibrations, and relaxed with its cell in r²SCAN (our DFT code). The gap with vibrations is from one snapshot, so its difference from the gap at rest is noisy. A gap is at Γ. It passes over one filled level for every 20 anions, and up to as many empty ones that are spread over fewer than ten atoms. The optical permittivity is from r²SCAN in VASP.", "check_against_measurements": {"summary": "This method failed its check, against 20 barriers for holes by photoemission on MoS₂ and WS₂ of one or more layers. A change of insulator was 1.31 eV off (root mean square), where 0.5 was allowed and predicting no change gives 1.28. The values were 1.0 eV off, and the worst, one each of TiO₂ and ZnO, 2.5 eV. Three changes of channel on silica were 0.95 eV off, against 0.57. Six conduction edges by internal photoemission were from 0.4 eV too low to 1.4 eV too high. These figures are from before hydrogen was tethered to the anions in the melt. The channel's gap, which the barrier for electrons subtracts, is unchecked, as are the density, the permittivity and the bonds.", "properties": {}}, "caveats": ["By our own rule, a cell is partly crystallised if its cations' strongest Bragg peak is over half a perfect crystal's. Glassy ones have 0.15 to 0.4 of it, and some lie between.", "The hybrid's gaps of these glasses can miss those of real films by about 2 eV either way. Silica's is 9.9 eV against a measured 8.9 (Afanas'ev and Stesmans, 2000)."], "quench_ps": 14.4, "partly_crystallised": false, "density_g_cm3": 4.044, "optical_permittivity_zz": 2.996, "gap_ev": {"r2scan": 3.037, "hse06": 4.165, "dielectric_dependent_pbe0": 5.736, "dielectric_dependent_pbe0_with_vibrations": 5.477}, "cations": {"Al": {"anions_around": 4.65, "median_bond_angstrom": 1.819}, "Ga": {"anions_around": 4.333, "median_bond_angstrom": 1.88}}, "largest_force_left_ev_angstrom": 0.038, "structure_from_learned_potential": {"lattice_angstrom": [[11.63, 0.0, 0.0], [0.0, 11.63, 0.0], [0.0, 0.0, 11.63]], "sites_fractional": [["O", 0.9514, 0.4438, 0.6715], ["O", 0.9992, 0.1209, 0.0698], ["O", 0.6622, 0.9084, 0.287], ["O", 0.5775, 0.0012, 0.5879], ["Ga", 0.3885, 0.6719, 0.4137], ["Ga", 0.0278, 0.1977, 0.5446], ["Al", 0.1544, 0.6213, 0.0409], ["Ga", 0.7007, 0.4094, 0.9463], ["O", 0.4255, 0.436, 0.204], ["O", 0.3357, 0.9271, 0.9158], ["Ga", 0.711, 0.6738, 0.0836], ["Ga", 0.8741, 0.2186, 0.0109], ["Ga", 0.4657, 0.7548, 0.157], ["O", 0.0728, 0.8925, 0.7848], ["O", 0.0935, 0.4467, 0.2448], ["O", 0.7182, 0.2553, 0.011], ["O", 0.571, 0.6406, 0.6289], ["Al", 0.6254, 0.3778, 0.6656], ["Ga", 0.9745, 0.8184, 0.9042], ["Al", 0.0988, 0.4399, 0.6208], ["O", 0.8632, 0.929, 0.8644], ["Ga", 0.3492, 0.1713, 0.1256], ["Al", 0.4213, 0.4198, 0.3534], ["Al", 0.7505, 0.908, 0.1605], ["O", 0.033, 0.1198, 0.4126], ["Al", 0.1175, 0.4462, 0.396], ["Ga", 0.1238, 0.6464, 0.7635], ["Al", 0.9315, 0.7338, 0.1793], ["O", 0.5769, 0.6264, 0.1584], ["O", 0.8644, 0.4189, 0.8897], ["O", 0.4796, 0.4187, 0.6316], ["O", 0.0142, 0.0655, 0.6517], ["O", 0.744, 0.5625, 0.979], ["Al", 0.6204, 0.0256, 0.7332], ["O", 0.1207, 0.9214, 0.2468], ["Ga", 0.4644, 0.3907, 0.8634], ["O", 0.6377, 0.866, 0.7559], ["O", 0.2248, 0.1083, 0.8482], ["Al", 0.6223, 0.1308, 0.0092], ["Ga", 0.1104, 0.9324, 0.6334], ["O", 0.3442, 0.6424, 0.5606], ["O", 0.769, 0.7471, 0.2171], ["O", 0.3823, 0.7229, 0.7543], ["Ga", 0.5484, 0.0192, 0.2274], ["Ga", 0.0365, 0.9766, 0.1234], ["Ga", 0.9011, 0.0568, 0.7666], ["Ga", 0.6258, 0.5613, 0.5011], ["O", 0.4322, 0.8489, 0.5688], ["Ga", 0.9744, 0.3369, 0.8052], ["O", 0.1548, 0.7433, 0.6366], ["O", 0.9763, 0.6735, 0.8203], ["O", 0.763, 0.0743, 0.6921], ["O", 0.4788, 0.9141, 0.1271], ["O", 0.8982, 0.7227, 0.019], ["O", 0.089, 0.8973, 0.9956], ["O", 0.103, 0.5558, 0.5022], ["O", 0.7194, 0.6251, 0.3943], ["O", 0.3028, 0.7893, 0.148], ["Ga", 0.2544, 0.433, 0.1968], ["O", 0.4684, 0.0563, 0.7509], ["Ga", 0.4605, 0.2657, 0.5693], ["Al", 0.3579, 0.6598, 0.8868], ["Ga", 0.8729, 0.5921, 0.3581], ["O", 0.4941, 0.7484, 0.3216], ["O", 0.6171, 0.2402, 0.6068], ["O", 0.9119, 0.4566, 0.4201], ["O", 0.678, 0.0492, 0.1251], ["Al", 0.1841, 0.7837, 0.2393], ["O", 0.4924, 0.535, 0.4174], ["O", 0.2714, 0.4459, 0.3596], ["O", 0.1039, 0.3388, 0.5013], ["O", 0.44, 0.6678, 0.0112], ["O", 0.27, 0.9402, 0.6622], ["O", 0.7393, 0.0775, 0.4275], ["Ga", 0.1835, 0.9568, 0.8764], ["O", 0.0879, 0.7071, 0.1516], ["O", 0.1038, 0.3162, 0.922], ["O", 0.2739, 0.5405, 0.0857], ["Ga", 0.3281, 0.9278, 0.0744], ["Al", 0.4139, 0.0004, 0.615], ["O", 0.7195, 0.453, 0.5762], ["O", 0.9767, 0.7135, 0.3577], ["Al", 0.4693, 0.5314, 0.0913], ["O", 0.1757, 0.5049, 0.7309], ["O", 0.2469, 0.0597, 0.088], ["O", 0.0979, 0.2866, 0.7018], ["O", 0.4615, 0.1592, 0.2288], ["Ga", 0.7507, 0.1555, 0.555], ["Al", 0.4023, 0.1349, 0.3818], ["Al", 0.981, 0.4655, 0.1477], ["O", 0.6882, 0.8292, 0.0334], ["Ga", 0.1389, 0.0149, 0.3786], ["Al", 0.6574, 0.7593, 0.3401], ["Al", 0.4301, 0.5817, 0.6735], ["Al", 0.6348, 0.9736, 0.4452], ["O", 0.888, 0.571, 0.1982], ["O", 0.9035, 0.8994, 0.1612], ["O", 0.6212, 0.3733, 0.8121], ["Ga", 0.709, 0.8946, 0.8945], ["Al", 0.3095, 0.785, 0.6373], ["O", 0.2372, 0.7182, 0.3657], ["O", 0.365, 0.2761, 0.8241], ["Ga", 0.3838, 0.0921, 0.8742], ["O", 0.108, 0.8877, 0.4812], ["O", 0.2366, 0.2857, 0.1308], ["O", 0.4495, 0.2863, 0.4125], ["O", 0.2715, 0.0832, 0.3398], ["O", 0.8732, 0.2563, 0.5646], ["Al", 0.8656, 0.4074, 0.5522], ["Ga", 0.2069, 0.2632, 0.814], ["O", 0.4666, 0.1498, 0.0005], ["O", 0.6618, 0.8237, 0.4826], ["O", 0.3789, 0.134, 0.5467], ["Ga", 0.1045, 0.7159, 0.4704], ["O", 0.4078, 0.5289, 0.8181], ["O", 0.5042, 0.0207, 0.3813], ["Ga", 0.905, 0.576, 0.932], ["Ga", 0.0959, 0.2502, 0.0665], ["Ga", 0.5801, 0.8052, 0.6183], ["O", 0.2054, 0.6768, 0.9065], ["O", 0.6519, 0.0458, 0.8883], ["O", 0.9106, 0.1915, 0.8557], ["O", 0.0354, 0.5281, 0.0191], ["O", 0.951, 0.3239, 0.1056], ["O", 0.536, 0.4286, 0.0008]]}, "structure_after_r2scan": {"lattice_angstrom": [[11.208, -0.016, 0.273], [-0.016, 11.51, 0.153], [0.273, 0.153, 12.203]], "sites_fractional": [["O", 0.9581, 0.4464, 0.6714], ["O", 0.9955, 0.1187, 0.0664], ["O", 0.6796, 0.924, 0.2822], ["O", 0.5871, 0.022, 0.5844], ["Ga", 0.3979, 0.665, 0.4179], ["Ga", 0.0189, 0.1896, 0.5334], ["Al", 0.1554, 0.6206, 0.0459], ["Ga", 0.6943, 0.4112, 0.944], ["O", 0.4241, 0.4317, 0.2036], ["O", 0.3464, 0.9181, 0.9215], ["Ga", 0.6733, 0.6758, 0.0744], ["Ga", 0.872, 0.2155, 0.0088], ["Ga", 0.453, 0.7607, 0.1963], ["O", 0.0858, 0.8848, 0.7823], ["O", 0.0838, 0.4422, 0.2533], ["O", 0.7131, 0.2529, 0.998], ["O", 0.5816, 0.6435, 0.6171], ["Al", 0.6118, 0.3953, 0.6672], ["Ga", 0.9786, 0.817, 0.8947], ["Al", 0.1135, 0.4348, 0.6223], ["O", 0.8653, 0.9273, 0.8519], ["Ga", 0.3033, 0.1398, 0.1845], ["Al", 0.4255, 0.4186, 0.3454], ["Al", 0.7474, 0.9075, 0.1446], ["O", 0.0203, 0.1167, 0.4077], ["Al", 0.1062, 0.439, 0.4024], ["Ga", 0.1414, 0.6532, 0.7656], ["Al", 0.9165, 0.7309, 0.1451], ["O", 0.5428, 0.6289, 0.1639], ["O", 0.8649, 0.4232, 0.8881], ["O", 0.4573, 0.4216, 0.6284], ["O", 0.0203, 0.0695, 0.6499], ["O", 0.7401, 0.5565, 0.9971], ["Al", 0.622, 0.0273, 0.7288], ["O", 0.1086, 0.9153, 0.2537], ["Ga", 0.4625, 0.3904, 0.873], ["O", 0.6425, 0.8672, 0.7453], ["O", 0.2267, 0.1018, 0.8571], ["Al", 0.6191, 0.1238, 0.9977], ["Ga", 0.1144, 0.9326, 0.633], ["O", 0.3478, 0.6512, 0.5584], ["O", 0.75, 0.7472, 0.1966], ["O", 0.3479, 0.7118, 0.7492], ["Ga", 0.5532, 0.0267, 0.2277], ["Ga", 0.0524, 0.972, 0.1155], ["Ga", 0.9011, 0.0644, 0.7652], ["Ga", 0.6331, 0.5694, 0.4947], ["O", 0.4485, 0.8572, 0.578], ["Ga", 0.9751, 0.3403, 0.8039], ["O", 0.1519, 0.7468, 0.6323], ["O", 0.9855, 0.665, 0.8202], ["O", 0.7661, 0.0853, 0.6897], ["O", 0.4736, 0.9139, 0.1473], ["O", 0.896, 0.7212, 0.0021], ["O", 0.09, 0.8922, 0.9867], ["O", 0.1204, 0.5446, 0.5081], ["O", 0.7385, 0.6418, 0.3951], ["O", 0.2938, 0.7781, 0.16], ["Ga", 0.2505, 0.4217, 0.2047], ["O", 0.4662, 0.0586, 0.7481], ["Ga", 0.4557, 0.2717, 0.5616], ["Al", 0.365, 0.6577, 0.8815], ["Ga", 0.896, 0.6012, 0.3575], ["O", 0.5083, 0.7574, 0.3389], ["O", 0.6079, 0.255, 0.6132], ["O", 0.9293, 0.4638, 0.4276], ["O", 0.6799, 0.0479, 0.1103], ["Al", 0.1566, 0.7666, 0.2574], ["O", 0.4996, 0.5307, 0.412], ["O", 0.2672, 0.4336, 0.3594], ["O", 0.1059, 0.3287, 0.5106], ["O", 0.4508, 0.6622, 0.9915], ["O", 0.2749, 0.943, 0.6621], ["O", 0.7415, 0.1048, 0.4273], ["Ga", 0.1945, 0.9463, 0.8721], ["O", 0.0792, 0.7082, 0.147], ["O", 0.1055, 0.3193, 0.9283], ["O", 0.2743, 0.5339, 0.0923], ["Ga", 0.3315, 0.9124, 0.0713], ["Al", 0.4202, 0.0083, 0.6172], ["O", 0.7199, 0.458, 0.5725], ["O", 0.0191, 0.7089, 0.3652], ["Al", 0.4467, 0.5338, 0.0851], ["O", 0.2098, 0.5182, 0.7056], ["O", 0.2298, 0.036, 0.0994], ["O", 0.1154, 0.3032, 0.7173], ["O", 0.4544, 0.1589, 0.2288], ["Ga", 0.7389, 0.166, 0.5579], ["Al", 0.4055, 0.1389, 0.3848], ["Al", 0.9736, 0.4626, 0.1558], ["O", 0.6804, 0.8302, 0.0203], ["Ga", 0.1261, 0.0071, 0.3754], ["Al", 0.6726, 0.7763, 0.3411], ["Al", 0.371, 0.5562, 0.6768], ["Al", 0.6426, 0.9905, 0.4437], ["O", 0.8895, 0.5789, 0.2076], ["O", 0.9054, 0.8927, 0.1426], ["O", 0.6218, 0.3889, 0.8078], ["Ga", 0.7049, 0.8898, 0.8827], ["Al", 0.3163, 0.7905, 0.6314], ["O", 0.2503, 0.7134, 0.3664], ["O", 0.3728, 0.2711, 0.8305], ["Ga", 0.3934, 0.0955, 0.8785], ["O", 0.1249, 0.8924, 0.4857], ["O", 0.2207, 0.2738, 0.1456], ["O", 0.4593, 0.2869, 0.4097], ["O", 0.264, 0.0968, 0.3349], ["O", 0.8717, 0.2623, 0.5667], ["Al", 0.8724, 0.4144, 0.5578], ["Ga", 0.2106, 0.2579, 0.8264], ["O", 0.4653, 0.1355, 0.0009], ["O", 0.679, 0.8418, 0.4766], ["O", 0.3741, 0.1355, 0.5406], ["Ga", 0.1264, 0.7059, 0.4833], ["O", 0.4053, 0.5243, 0.8175], ["O", 0.5065, 0.0221, 0.3807], ["Ga", 0.9078, 0.5722, 0.9357], ["Ga", 0.0886, 0.2542, 0.0663], ["Ga", 0.5986, 0.8022, 0.6113], ["O", 0.2059, 0.6664, 0.9123], ["O", 0.6508, 0.0425, 0.8785], ["O", 0.9142, 0.1922, 0.8555], ["O", 0.032, 0.5263, 0.0305], ["O", 0.937, 0.3247, 0.1064], ["O", 0.5272, 0.4273, 0.0021]]}, "run_times": ["r²SCAN and HSE06 on the channel in our DFT code, 2 runs (3 to 12 atoms): 17 to 235 s each on 16 vCPUs (AMD EPYC, Intel Xeon).", "melt, quench and vibrations of the glass with PET-MAD, 6 runs (125 atoms): 1,431 to 3,516 s each on 4 vCPUs (AMD EPYC, Intel Xeon).", "r²SCAN relaxation of the glass in our DFT code, 6 runs (125 atoms): 185 to 654 s each on 16 vCPUs (AMD EPYC, Intel Xeon).", "levels of the glass in our DFT code, once with HSE06 and twice with dielectric-dependent PBE0, 6 runs (125 atoms): 289 to 630 s each on 16 vCPUs (AMD EPYC, Intel Xeon).", "melt and quench of the film with PET-MAD, 16 runs (182 atoms): 1,512 to 4,133 s each on 4 vCPUs (AMD EPYC, Intel Xeon).", "relaxation of the sheet on the film with PET-MAD and D3, 16 runs (218 atoms): 268 to 1,009 s each on 4 vCPUs (AMD EPYC, Intel Xeon).", "r²SCAN+rVV10 relaxation of the stack in our DFT code, 16 runs (218 atoms): 98 to 189 s each on 16 vCPUs (AMD EPYC, Intel Xeon)."]}